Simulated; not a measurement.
{"formula": "VNiRhPt", "space_group": "I-4m2", "property": "plasma frequency and Fermi velocity", "method": {"name": "r²SCAN", "program": "The DFT code and BoltzTraP2 26.3.1", "known_error": "In our tests on 28 metals, its plasma frequencies missed the measured ones by 13% in the median and were mostly too high, most of all in the magnets Fe and FeSn, at 1.7 and 2.6 times the measured."}, "notes": ["BoltzTraP2 interpolated the bands from 5832 irreducible k-points. The sums over the Fermi surface are at 300 K, without spin–orbit coupling. The plasma frequency is Drude's, unscreened. All electrons are taken to have one mean free path λ, which isn't calculated. Correlations that make electrons heavier are left out.", "These are the figures of the magnetic order that is given, and can change much with that order."], "caution": "The crystal's structure or ground state is in some doubt; see the notes after the results.", "values": {"plasma_frequency_eV": 3.89, "rms_fermi_velocity_1e5_m_per_s": 3.05, "resistivity_times_mean_free_path_1e-16_ohm_m2": 11.2, "lowest_plasma_frequency_eV": 3.85, "highest_plasma_frequency_eV": 3.9, "resistivity_times_mean_free_path_along_best_axis_1e-16_ohm_m2": 10.5, "resistivity_times_mean_free_path_along_worst_axis_1e-16_ohm_m2": 11.5}, "structure": {"cell": {"a": 3.808, "c": 7.228}, "sites": [["V", "2a", 0, 0, 0], ["Ni", "2b", 0, 0, 0.5], ["Rh", "2c", 0, 0.5, 0.25], ["Pt", "2d", 0, 0.5, 0.75]], "relaxed_in": "r²SCAN", "starting_structure": "a calculated one from the Alexandria database"}, "ground_state": {"method": "r²SCAN", "program": "dft", "energy_above_hull_meV_per_atom": 5, "magnetic_order": "antiferromagnetic"}, "notes_on_the_results": {"notes": ["The plasma frequency is 3.90 eV in the ab plane and 3.85 along c, with a root mean square of 3.89. On their own k-mesh, these sums have 0.82 states per eV and atom at the Fermi level.", "The resistivity times λ is 11.5 × 10⁻¹⁶ Ω m² in the ab plane and 10.5 along c, with a harmonic mean of 11.2.", "The remaining notes are on the crystal's structure and ground state.", "DFT often gives a metal weak moments that the real one lacks, so this one's may not be real."]}, "run_times": {"this_property": ["r²SCAN single point with band energies, 22 runs (8 atoms, 1,944 k-points, spin-polarised): from 41 s (bands at 124 k-points) to 80 s (bands at 548 k-points) on 16 vCPUs (AMD EPYC), summing to 24 min.", "BoltzTraP2, band interpolation and Boltzmann transport, 4 runs (8 atoms): from 6 s (16 bands, 124 irreducible k-points) to 46 s (18 bands, 2,191 irreducible k-points) on 4 vCPUs (AMD EPYC), summing to 72 s.", "BoltzTraP2, band interpolation and Boltzmann transport (8 atoms, 18 bands, 5,832 irreducible k-points): 2.2 min on 32 vCPUs (AMD EPYC).", "Together these used 7.6 vCPU-hours."]}}